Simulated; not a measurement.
{"formula": "BiSc(PO4)2", "space_group": "P-3m1", "property": "relaxed structure and formation energy", "method": {"name": "r²SCAN", "program": "dft", "known_error": "On oxides and halides in our tests, it missed measured formation enthalpies by 0.07 eV per atom and volumes by 1% on average. Its competing phases and elements may have used any of our builds. Put on one zero, their energies agreed within 0.13 meV per atom in nine of ten, but about one magnetic run in fifty ended in another state."}, "notes": ["A learned potential took the relaxation's first steps, and DFT finished it. No distortion of lower symmetry was looked for, except any that an order of spins or orbitals brings, so the crystal may be unstable against one.", "The values with spin–orbit coupling rest on a further run, with no atom moved. All the others leave it out. In our tests on four compounds of Pb, formation energies lay 0.12 eV per atom below measured enthalpies on average without the coupling, and 0.03 below with it.", "The hull is built from a list of measured and predicted phases of these elements, in the same method. Most of those were relaxed by a learned potential and then loosely by DFT, which in a few left the potential's cell as it was.", "In our tests the cohesive energies of 22 transition metals missed by 0.4 eV per atom on average, and a compound carries its elements' errors in proportion.", "Without spin–orbit coupling, which lowers free atoms of Tl, Pb, Bi and Po, the cohesive energy is too high.", "A label such as O1 counts that element's sites, in the structure's order.", "Our list of phases has no other structure of this formula, so none was compared.", "With spin–orbit coupling a gap in r²SCAN is usually too narrow, so it needn't be nearer the real one than the gap without."], "values": {"formation_energy_eV_per_atom": -2.533, "energy_above_hull_meV_per_atom": 93, "cohesive_energy_eV_per_atom": 5.52, "band_gap_eV": 4.08, "gap_is_direct": false, "least_direct_gap_eV": 4.22, "density_g_per_cm3": 4.72, "volume_Å3_per_atom": 13.02, "magnetic_order": "none", "formation_energy_with_spin_orbit_eV_per_atom": -2.486, "band_gap_with_spin_orbit_eV": 3.18, "least_direct_gap_with_spin_orbit_eV": 3.19, "dimensions_of_bonding": 3, "is_polar": false, "nearest_neighbours_Å": {"P–O": 1.52, "Sc–O": 2.07, "Bi–O": 2.5}, "neighbours": {"Bi": "12 O (6 at 2.50 and 6 at 2.99 Å)", "Sc": "6 O at 2.07 Å [ScO₆ octahedron, angles 80 to 100°]", "P": "4 O (1 at 1.52 and 3 at 1.54 Å)", "O1": "1 P at 1.52 Å and 3 Bi at 2.99 Å", "O2": "1 P at 1.54 Å, 1 Sc at 2.07 Å (P–O–Sc 158°) and 1 Bi at 2.50 Å"}, "shortest_distances_of_other_pairs_Å": {"Bi–P": 3.32, "Bi–Sc": 3.36}, "lowest_mixture_of_other_formulas": [{"formula": "BiPO4", "space_group": "P2_1/c", "share_of_atoms": 0.5, "formation_energy_eV_per_atom": -2.089, "structure_is_from": "the Materials Project"}, {"formula": "ScPO4", "space_group": "I4_1/amd", "share_of_atoms": 0.5, "formation_energy_eV_per_atom": -3.164, "structure_is_from": "the Materials Project"}], "energy_above_that_mixture_meV_per_atom": 93}, "structure": {"cell": {"a": 5.178, "c": 6.727}, "sites": [["Bi", "1a", 0, 0, 0], ["Sc", "1b", 0, 0, 0.5], ["P", "2d", "1/3", "2/3", 0.2148], ["O", "2d", "1/3", "2/3", 0.9895], ["O", "6i", 0.1716, 0.8284, 0.2932]], "relaxed_in": "r²SCAN", "before_relaxation": {"source": "a calculated one from the Alexandria database", "space_group": "P-3m1", "cell": {"a": 5.22, "c": 6.792}, "sites": [["Bi", "1a", 0, 0, 0], ["Sc", "1b", 0, 0, 0.5], ["P", "2d", "1/3", "2/3", 0.2148], ["O", "2d", "1/3", "2/3", 0.9901], ["O", "6i", 0.1716, 0.8284, 0.2937]]}}, "notes_on_the_results": {"notes": ["Through its 12 O, Bi shares faces with 2 Sc, and edges with 6 Bi and 6 P. Through its 6 O, Sc shares faces with 2 Bi, and corners with 6 P. Through its 4 O, P shares edges with 3 Bi, and corners with 3 Sc.", "The formation energy is relative to rhombohedral Bi, hcp Sc (ferromagnetic in r²SCAN, unlike the real metal; the moments lower that metal by about 40 meV per Sc atom), black P (measured enthalpies usually start from red P or else from white P, which lies higher) and O₂ molecules.", "No moments survive from a start with parallel spins.", "The band gap is indirect, from Γ to L. The least direct gap lies at L.", "Without spin–orbit coupling, a wide gap in r²SCAN of an oxide of Bi is typically within about 10% of the measured edge of absorption."]}, "run_times": {"relaxation_and_ground_state": ["The learned potential PET-MAD, first guess at the structure, which DFT may not use (12 atoms): 23 s on 4 vCPUs (AMD EPYC).", "r²SCAN single point, 3 runs (12 atoms): from 6 s (36 k-points) to 10 s (288 k-points) on 4 vCPUs (AMD EPYC), summing to 24 s.", "r²SCAN relaxation (12 atoms, 72 k-points, 5 steps): 12 s on 4 vCPUs (AMD EPYC).", "r²SCAN single point with band energies, 2 runs (12 atoms, 72 k-points): 8 s (bands at 11 k-points) and 11 s (bands at 60 k-points) on 4 vCPUs (AMD EPYC).", "r²SCAN+SOC single point with band energies (12 atoms, 36 k-points, bands at 10 k-points): 11 s on 4 vCPUs (AMD EPYC).", "r²SCAN+SOC single point with band energies (12 atoms, 36 k-points, with a search for the band edges over many further k-points): 7 s on 16 vCPUs (AMD EPYC).", "Together these used 7.8 vCPU-minutes."]}}